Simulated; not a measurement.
{"formula": "SrAg2GeSe2S2", "space_group": "C2", "property": "band gap under pressure", "method": {"name": "r²SCAN, from cells of slightly less and more volume with the shape and atoms relaxed, at 0 K", "program": "dft", "known_error": "In our tests of r²SCAN on nine mostly stiff crystals without moments, the gap's dE/d ln V was on average 1.0 eV from the measured one and its dE/dP 7 meV per GPa, though a soft crystal's error per GPa can be many times that."}, "notes": ["The remaining notes are on the crystal's structure and ground state.", "r²SCAN puts Cu's and Ag's filled d levels too high, so such a compound's gap is typically 0.6 to 1.1 eV too narrow, and can close."], "structure": {"cell": {"a": 10.481, "b": 6.945, "c": 7.131, "beta": 131.74}, "sites": [["Ag", "4c", 0.1929, 0, 0.6766], ["Sr", "2a", 0, 1.0054, 0], ["Ge", "2b", 0, 0.4947, 0.5], ["Se", "4c", 0.1655, 0.6952, 0.8589], ["S", "4c", 0.1682, 0.3133, 0.4857]], "relaxed_in": "r²SCAN", "starting_structure": "a calculated one from the Open Quantum Materials Database"}, "values": {"gap_slope_with_pressure_meV_per_GPa": -41.4, "gap_slope_with_log_volume_eV": 1.6, "least_direct_gap_slope_with_log_volume_eV": 2.24, "hydrostatic_bulk_modulus_GPa": 38.7}, "ground_state": {"method": "r²SCAN", "program": "dft", "energy_above_hull_meV_per_atom": 7, "band_gap_eV": 0.6, "magnetic_order": "none"}, "notes_on_the_results": {"notes": ["With 2% less and more volume (steps of 0.02 in ln V), and the shape and atoms relaxed, the pressure changes by +0.83 and −0.71 GPa, which is a bulk modulus of 38.7 GPa. Each 1% of volume changes a by 0.40%, b by 0.03% and c by 0.60%, and the angles too.", "The r²SCAN gap changes by −28 meV when squeezed and by +36 meV when stretched, so dE/d ln V is 1.60 eV and dE/dP is −41.4 meV per GPa.", "The least direct gap changes by −42 meV when squeezed and by +47 meV when stretched, so its dE/d ln V is 2.24 eV and its dE/dP is −57.9 meV per GPa."]}, "run_times": {"this_property": ["r²SCAN relaxation in a fixed cell, 9 runs (8 atoms, 192 k-points): from 17 s (4 steps) to 26 s (6 steps) on 16 vCPUs, summing to 3.2 min.", "r²SCAN single point with band energies, 3 runs (8 atoms, bands at 59 k-points): from 29 s to 31 s (both of those: 5×5×5 k-mesh) on 4 vCPUs (AMD EPYC), summing to 90 s.", "Together these used 57 vCPU-minutes."]}}